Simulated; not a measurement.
{"formula": "La3Ga4Al2", "space_group": "C2/m", "property": "optical response and colour of a metal", "method": {"name": "r²SCAN", "program": "dft", "known_error": "In our tests on 21 metals, its reflectance near 633 nm missed the measured one by 4 percentage points in the median, but by 19 to 28 in copper, TiN and AuAl₂, and in an earlier test by 38 in VN."}, "notes": ["The spectrum is that of independent particles, without local fields or spin–orbit coupling. The free electrons' damping isn't calculated, but taken as 0.1 eV. The transitions between bands are smeared by 0.1 eV, and their lifetimes, which would smooth peaks and dips, are left out.", "A reflectance is a flat surface's at normal incidence, and the colour is that of its mirror reflection in daylight. They and ε are means over polarisations. The film is free-standing and has that mean ε, and the sunlight is AM1.5G. The sphere is far smaller than the wavelength, and a value for a range is a mean over photon energy. The dip is the lowest clear local minimum from 390 to 750 nm, and its place is only rough.", "r²SCAN misplaces the f levels of La, so the transitions from or to them are unreliable.", "The lowest plasmon is taken as the first energy at which ε₁ rises through zero with an ε₂ under 2, or under 5 if that zero is sharp. The strongest peak of energy loss can lie far higher. Over 8 eV ε₁ often grazes zero, so the plasmon can be many eV wide, and another zero could have counted. Its energy hasn't been tested against measurement."], "structure": {"cell": {"a": 11.728, "b": 4.335, "c": 8.761, "beta": 98.96}, "sites": [["La", "2a", 0, 0, 0], ["La", "4i", 0.3347, 0, 0.332], ["Ga", "4i", 0.0581, 0, 0.3922], ["Ga", "4i", 0.2809, 0, 0.9481], ["Al", "4i", 0.389, 0, 0.7222]], "relaxed_in": "r²SCAN", "starting_structure": "a calculated one from the Alexandria database"}, "values": {"unscreened_plasma_energy_of_free_electrons_eV": 3.43, "least_unscreened_plasma_energy_over_polarisations_eV": 2.87, "polarisation_of_plasmon_and_onset": "in the direction in which the crystal conducts best", "lowest_plasmon_eV": 12.87, "interband_onset_eV": null, "reflectance_percent": {"450 nm": 48, "550 nm": 45, "633 nm": 45, "650 nm": 46}, "permittivity_at_633_nm": {"ε1": 4.0, "ε2": 15}, "dip_in_reflectance": {"wavelength_nm": 580, "reflectance_percent": 44}, "interband_ε2": {"0.5 eV": 12, "0.75 eV": 12, "1 eV": 14, "1.25 eV": 18, "1.5 eV": 24, "2 eV": 15, "3 eV": 14, "5 eV": 9.2}, "colour_CIELAB": {"L*": 73, "a*": 2, "b*": -3, "C*": 4}, "sunlight_absorbed_by_an_opaque_piece_percent": 51, "daylight_through_a_10_nm_film_percent": 29, "width_of_hyperbolic_range_eV": 0.0, "absorption_of_a_small_sphere_in_water_um2_per_um3": {"400 to 700 nm": 14, "700 to 1350 nm": 5.1}, "mean_interband_ε2_from_800_to_2500_nm": 16}, "ground_state": {"method": "r²SCAN", "program": "dft", "energy_above_hull_meV_per_atom": 2, "magnetic_order": "none"}, "notes_on_the_results": {"notes": ["The free electrons' plasma energy is 3.43 eV (3.7 at 32° from c, 3.7 along b and 2.9 at 41° from a). The plasmon is given for light polarised in the direction in which the crystal conducts best. That polarisation's ε₁ first rises through zero at 0.74 eV, but with an ε₂ of 15 that is too damped to count as a plasmon. The lowest zero that is sharp, or has little loss, is the plasmon at 12.87 eV.", "Up to 8 eV, the mean ε₂ of the transitions between bands has a local peak of 24 at 1.5 eV. For light polarised in the direction in which the crystal conducts best, the ε₂ of the transitions between bands is already over 1 at 0.3 eV, the lowest energy that is looked at, so no onset is given. A clear window, in which it stays under 1 just above the plasmon, is looked for only where the plasmon lies under 5 eV.", "The absorption of a small sphere of it in water has no strong, clear peak between 0.5 and 5 eV, but rises to 56 μm² per μm³ by 5 eV. The sphere's plasmon needs ε₁ near −3.5 and a small ε₂.", "From 2.78 eV to 4.74 eV, ε₁ is negative for one polarisation and positive for another, and that is the widest of several such stretches. But to count as hyperbolic it has to be larger in size than ε₂ in both, and no such range is 0.05 eV wide. Within that stretch it comes nearest at 3.59 eV, where ε is −2.6 + 13i at 30° from c and 2.6 + 12i at 39° from a."]}, "run_times": {"this_property": ["r²SCAN single point with independent-particle optics (9 atoms, 300 k-points, 145 bands, k·p interpolation between the k-points): 2.2 min on 4 vCPUs (AMD EPYC)."]}}